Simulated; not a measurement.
{"formula": "Mg3HfCo8", "space_group": "R3m", "property": "relaxed structure and formation energy", "method": {"name": "r²SCAN", "program": "dft", "known_error": "On magnetic metals in our tests, it missed measured formation enthalpies by 0.08 eV per atom and volumes by 2% on average. Its competing phases and elements may have used any of our builds. Put on one zero, their energies agreed within 0.13 meV per atom in nine of ten, but about one magnetic run in fifty ended in another state."}, "notes": ["A learned potential took the relaxation's first steps, and DFT finished it. No distortion of lower symmetry was looked for, except any that an order of spins or orbitals brings, so the crystal may be unstable against one.", "The values with spin–orbit coupling rest on a further run, with no atom moved and the spins started along c. All the others leave it out.", "The hull is built from a list of measured and predicted phases of these elements, in the same method. Most of those were relaxed by a learned potential and then loosely by DFT, which in a few left the potential's cell as it was.", "In our tests the cohesive energies of 22 transition metals missed by 0.4 eV per atom on average, and a compound carries its elements' errors in proportion.", "The states at the Fermi level are averaged over about 0.1 eV.", "A label such as Mg1 counts that element's sites, in the structure's order.", "r²SCAN puts the magnetic metals Cr, Fe and Co too low in energy beside many of their compounds, so one that has been made can seem unstable, most of all where that element is among its competing phases. In our tests, the formation energies of CoSb, Co₂P, Zr₂Co, HfCo₂, FeGe, FeSi and Cr₃Si lay about 0.1 to 0.2 eV per atom above measured ones, but those of Pt's alloys with Cr or Fe (CrPt₃, FePt, FePt₃ and Fe₃Pt) lay about as far below.", "r²SCAN can give a metal moments that are too large, or that the real one lacks, and can choose the wrong order."], "structure": {"cell": {"a": 4.847, "c": 23.604}, "sites": [["Mg", "3a", 0, 0, 0], ["Mg", "3a", 0, 0, 0.1232], ["Mg", "3a", 0, 0, 0.4948], ["Hf", "3a", 0, 0, 0.622], ["Co", "3a", 0, 0, 0.3103], ["Co", "3a", 0, 0, 0.8091], ["Co", "9b", 0.1668, 0.8332, 0.8934], ["Co", "9b", 0.1668, 0.8332, 0.3927]], "relaxed_in": "r²SCAN", "before_relaxation": {"source": "a guess, made by putting other elements into a known structure and scaling its cell", "space_group": "R3m", "cell": {"a": 4.848, "c": 23.638}, "sites": [["Mg", "3a", 0, 0, 0], ["Mg", "3a", 0, 0, 0.1227], ["Mg", "3a", 0, 0, 0.493], ["Hf", "3a", 0, 0, 0.6198], ["Co", "3a", 0, 0, 0.3089], ["Co", "3a", 0, 0, 0.8088], ["Co", "9b", 0.1653, 0.8347, 0.8929], ["Co", "9b", 0.1671, 0.8329, 0.3912]]}}, "values": {"formation_energy_eV_per_atom": -0.073, "energy_above_hull_meV_per_atom": 12, "cohesive_energy_eV_per_atom": 4.18, "band_gap_eV": 0.0, "states_at_fermi_level_per_eV_per_atom": 0.85, "unenhanced_sommerfeld_coefficient_mJ_per_K2_per_mol_of_atoms": 1.99, "density_g_per_cm3": 7.5, "volume_Å3_per_atom": 13.34, "magnetic_order": "ferromagnetic", "kind_of_order_is_decided_in_this_method": true, "net_moment_μB_per_formula_unit": 12.05, "formation_energy_with_spin_orbit_eV_per_atom": -0.074, "band_gap_with_spin_orbit_eV": 0.0, "states_at_fermi_level_with_spin_orbit_per_eV_per_atom": 0.82, "dimensions_of_bonding": 3, "is_polar": true, "nearest_neighbours_Å": {"Co–Co": 2.4, "Mg–Co": 2.79, "Hf–Co": 2.83}, "neighbours": {"Mg1": "12 Co (6 at 2.80, 3 at 2.85 and 3 at 2.88 Å), 1 Mg at 2.91 Å and 3 Hf at 2.99 Å", "Mg2": "12 Co (3 at 2.82, 3 at 2.83 and 6 at 2.85 Å) and 4 Mg (1 at 2.91 and 3 at 2.94 Å)", "Mg3": "12 Co (3 at 2.79, 3 at 2.83 and 6 at 2.87 Å), 3 Mg at 2.94 Å and 1 Hf at 3.00 Å", "Hf": "12 Co (9 at 2.83 and 3 at 2.84 Å) and 4 Mg (3 at 2.99 and 1 at 3.00 Å)", "Co1": "6 Co (3 at 2.40 and 3 at 2.42 Å), 3 Hf at 2.84 Å and 3 Mg at 2.85 Å [icosahedron]", "Co2": "6 Co (3 at 2.41 and 3 at 2.43 Å) and 6 Mg at 2.83 Å [icosahedron]", "Co3": "6 Co (3 at 2.42 and 3 at 2.43 Å), 4 Mg (1 at 2.82, 2 at 2.87 and 1 at 2.88 Å) and 2 Hf at 2.83 Å [icosahedron]", "Co4": "6 Co at 2.40 to 2.43 Å, 5 Mg (1 at 2.79, 2 at 2.80 and 2 at 2.85 Å) and 1 Hf at 2.83 Å [icosahedron]"}, "lowest_mixture_of_other_formulas": [{"formula": "Hf6Co23", "space_group": "Fm-3m", "share_of_atoms": 0.403, "formation_energy_eV_per_atom": -0.211, "structure_is_from": "the Materials Project"}, {"formula": "Co", "share_of_atoms": 0.347}, {"formula": "Mg", "share_of_atoms": 0.25}], "energy_above_that_mixture_meV_per_atom": 12}, "notes_on_the_results": {"notes": ["The formation energy is relative to hcp Mg, hcp Hf and ferromagnetic fcc Co (lower in r²SCAN than its usual form).", "Another structure of this formula, one from Alexandria in space group P3m1, lies 1 meV per atom above the crystal, which counts as a tie, and has nearly the same volume."]}, "run_times": {"relaxation_and_ground_state": ["The learned potential PET-OMat, first guess at the structure, which DFT may not use (12 atoms): 8 s on 4 vCPUs (AMD EPYC).", "r²SCAN single point, 2 runs (12 atoms, spin-polarised): 83 s (64 k-points) and 2.6 min (242 k-points, light settings) on 4 vCPUs (Intel Xeon).", "r²SCAN single point (12 atoms, 242 k-points, spin-polarised, light settings): 3.5 min on 16 vCPUs (Intel Xeon).", "r²SCAN relaxation, 5 runs (spin-polarised): from 43 s (24 atoms, 128 k-points, 6 steps) to 1.7 min (12 atoms, 256 k-points, 14 steps) on 16 vCPUs (Intel Xeon), summing to 6.2 min.", "r²SCAN single point, 8 runs (12 atoms, 242 k-points, light settings): from 11 s to 98 s (spin-polarised) on 4 vCPUs, summing to 8.6 min.", "r²SCAN single point, 14 runs (spin-polarised): from 16 s (24 atoms, 121 k-points, light settings) to 71 s (24 atoms, 338 k-points) on 16 vCPUs (Intel Xeon), summing to 9.0 min.", "r²SCAN single point with band energies (12 atoms, 500 k-points, bands at 154 k-points, spin-polarised): 84 s on 16 vCPUs (Intel Xeon).", "r²SCAN single point with density of states (12 atoms, 108 k-points, 864-point k-mesh for the density of states, spin-polarised): 36 s on 16 vCPUs (Intel Xeon).", "r²SCAN+SOC single point with density of states (12 atoms, 108 k-points, 864-point k-mesh for the density of states): 1.7 min on 16 vCPUs (Intel Xeon).", "Together these used 6.8 vCPU-hours."]}}